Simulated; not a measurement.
{"formula": "Ba2NiBiN", "space_group": "P4/mmm", "property": "electric field gradients and quadrupole couplings", "method": {"name": "r²SCAN+rVV10", "program": "our DFT code", "known_error": "In our tests on 74 crystals, 83 quadrupole couplings of various elements lay typically 10% from the measured ones, and within 25% four times in five, though small ones can be far off."}, "notes": ["The gradients are for atoms at rest. Vzz is the tensor's principal value of largest size. A coupling is the size of eQVzz/h, for the isotope's tabulated quadrupole moment Q (Stone, IAEA, INDC(NDS)-0833, 2021, and for Bi arXiv:2503.19488). The gradients are calculated with harder PAW data than usual, which can change the gradients at elements other than Bi by about a tenth.", "Spin–orbit coupling is left out, which can move the gradients at and beside Bi. In our tests it moved some heavy elements' by next to nothing, and Bi's in Bi₂Se₃ by over half.", "The gradient at Ni is less sure than the known error says. In our repeats of gradients over 0.3 × 10²¹ V/m² that passed our other checks, our DFT code's and VASP's sizes differed by over a quarter at 17 of 48 sites of Ni and 12 of 44 of Ir, against 4% of all others."], "caution": "Some of these results are doubtful; see the notes after them.", "structure": {"cell": {"a": 6.087, "c": 3.534}, "sites": [["Ba", "2e", 0, 0.5, 0.5], ["Ni", "1a", 0, 0, 0], ["Bi", "1c", 0.5, 0.5, 0], ["N", "1b", 0, 0, 0.5]], "relaxed_in": "r²SCAN+rVV10", "starting_structure": "a calculated one from the Alexandria database"}, "values": {"sites": {"Ba": {"Vzz_1e21_V_per_m2": 20.1, "asymmetry": 0.08, "isotope": "137Ba", "quadrupole_coupling_size_MHz": 115, "highest_NQR_line_MHz": 57.4}, "Ni": {"Vzz_1e21_V_per_m2": -0.39, "asymmetry": 0.0, "isotope": "61Ni", "quadrupole_coupling_size_MHz": 1.54, "highest_NQR_line_MHz": 0.768}, "Bi": {"Vzz_1e21_V_per_m2": 84.1, "asymmetry": 0.0, "Vzz_axis": "along c (towards a neighbouring Bi)", "isotope": "209Bi", "quadrupole_coupling_size_MHz": 858, "highest_NQR_line_MHz": 143}, "N": {"Vzz_1e21_V_per_m2": -4.11, "asymmetry": 0.0, "isotope": "14N", "quadrupole_coupling_size_MHz": 2.03, "highest_NQR_line_MHz": 1.52}}}, "ground_state": {"method": "r²SCAN+rVV10", "program": "our DFT code", "energy_above_hull_meV_per_atom": 94, "magnetic_order": "none"}, "notes_on_the_results": {"notes": ["By Löwdin's projections, Bi's p orbital along the axis of Vzz holds 0.97 electrons, and the two across it 1.32 each on average. These counts move charge from anions to cations, so they compare only between sites with like neighbours, and to about 0.03 electron. In our tests such counts followed large changes of a gradient, but not always those of about 10%.", "At Ba, Ni and N, a coarser mesh of k-points may change the gradient by up to a quarter, or by 0.04 × 10²¹ V/m² where it is small."]}, "run_times": {"this_property": ["Our DFT code, r²SCAN+rVV10 single point with electric field gradients (5 atoms, 2,940 k-points, 800 eV cutoff): 27 s on 16 vCPUs (AMD EPYC).", "Our DFT code, r²SCAN+rVV10 single point with electric field gradients (5 atoms, 1,408 k-points, 800 eV cutoff): 56 s on 4 vCPUs (AMD EPYC).", "Our DFT code, r²SCAN+rVV10 single point (5 atoms, 648 k-points): 15 s on 4 vCPUs (AMD EPYC).", "Together these used 12 vCPU-minutes."]}}